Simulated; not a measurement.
{"formula": "CaCoOsO6", "space_group": "P312", "property": "Mössbauer parameters", "of": {"nucleus": "189Os"}, "method": {"name": "r²SCAN", "program": "dft", "known_error": "These runs use the DFT code's usual PAW data, as the ground state did."}, "notes": ["The parameters are for atoms at rest. Velocities are for the γ ray of 36.2 keV. They are calculated without the U, on the structure and in the magnetic order that r²SCAN+U gave. The coupling is eQVzz, for the ground level's tabulated quadrupole moment Q of +860 mb (Stone, IAEA, INDC(NDS)-0833, 2021).", "The hyperfine field rests on the calculated magnetic order, leaves out its orbital and dipolar parts, which can be as large, and isn't given as a value. It has hardly been tested at this nucleus, and may be several times off.", "The isomer shift is against a source of ¹⁸⁹Ir, from the density at the nucleus by a straight line that is fitted to the measured shifts of 5 sites. So few sites, none of them in an alloy, make the known error itself unsure, and three of them are complex ions, which we calculated in salts of our own choice. We haven't compared this nucleus's calculated couplings with measured ones.", "Spin–orbit coupling is left out, which can move the gradients at and beside Os. In our tests it moved some heavy elements' by next to nothing, and Bi's in Bi₂Se₃ by over half.", "The gradients are those of the magnetic state, whose order, uneven filling of the orbitals or slight distortion can give a site a gradient or an asymmetry that the structure's symmetry forbids.", "The gradient at Os depends on how its open d shell is filled, which spin–orbit coupling, left out here, can change. In our tests on four salts of Fe with nearly degenerate d orbitals, the splittings were mostly 1.6 to 3 times too large.", "The remaining notes are on the crystal's structure and ground state.", "The magnetic orders were compared without spin–orbit coupling, which is strong on Os, and can change which is lowest.", "r²SCAN+U can choose the wrong magnetic order, or give one to a crystal that really has none."], "caution": "The crystal's structure or ground state is in some doubt; see the notes after the results.", "structure": {"cell": {"a": 5.011, "c": 4.973}, "sites": [["Ca", "1a", 0, 0, 0], ["Co", "1d", "1/3", "2/3", 0.5], ["Os", "1f", "2/3", "1/3", 0.5], ["O", "6l", -0.0002, 0.3776, 0.7084]], "relaxed_in": "r²SCAN+U (U = 2.3 eV on Co)", "starting_structure": "a calculated one from the Alexandria database"}, "values": {"sites": {"Os": {"isomer_shift_mm_per_s": -1.69, "quadrupole_coupling_mm_per_s": -11.95, "Vzz_1e21_V_per_m2": -16.8, "asymmetry": 0.1, "Vzz_axis": "along c", "contact_hyperfine_field_T": null}}}, "ground_state": {"method": "r²SCAN+U", "program": "dft", "energy_above_hull_meV_per_atom": 30, "magnetic_order": "antiferromagnetic"}, "notes_on_the_results": {"notes": ["At Os the calculation gives a contact hyperfine field of size 28.8 T.", "By Löwdin's projections in the DFT code, Os's d orbitals hold 5.51 electrons, and dxy + dx²−y² − (dxz + dyz)/2 − dz² is −0.25, with z along the axis of Vzz. These counts move charge from anions to cations, so they compare only between sites with like neighbours, and to about 0.03 electron. A positive imbalance makes Vzz more positive, but uneven p orbitals, which aren't counted, often outweigh it.", "The remaining notes are on the crystal's structure and ground state.", "The crystal has moments on Os, which has no U, and in our tests on such compounds the gap in r²SCAN+U was typically a third of HSE06's."]}, "run_times": {"this_property": ["r²SCAN single point with electric field gradients (18 atoms, 180 k-points, spin-polarised): 65 s on 4 vCPUs (Intel Xeon).", "r²SCAN single point (18 atoms, 45 k-points, spin-polarised): 2.1 min on 4 vCPUs (Intel Xeon).", "r²SCAN single point, 2 runs (18 atoms, 180 k-points, spin-polarised): 83 s to 2.1 min each on 16 vCPUs (Intel Xeon).", "Together these used 69 vCPU-minutes."]}}